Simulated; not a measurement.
{"formula": "AuSnSbTe3", "space_group": "P2_1/m", "property": "Bader charges", "method": {"name": "r²SCAN+rVV10, with Bader's analysis of the density", "program": "our DFT code", "known_error": "In our tests on over 100 crystals, our DFT code's and VASP's mean charges of an element differed by 0.01 e in the median, and by about 0.3 e at most, in perchlorates, where our DFT code's match a calculation with all the electrons."}, "notes": ["Sites are numbered by element in the order of the structure's list, and are given only where an element's atoms differ by 0.05 e or more.", "A Bader charge is not an oxidation state: in a salt it's usually smaller, and in an alloy it also counts how the atoms share the space.", "Our own script averages the atoms' charges, and gives any maximum of the density on a bond between two like atoms of a non-metal or metalloid to those atoms.", "The values leave out spin–orbit coupling.", "The remaining notes are on the crystal's structure and ground state.", "Without spin–orbit coupling, a narrow gap in r²SCAN+rVV10 of a compound of Sb, Te, Hg or Tl can be too wide as well as too narrow."], "values": {"mean_charges_e": {"Au": -0.29, "Sn": 0.73, "Sb": 0.63, "Te": -0.36}, "charges_of_unlike_sites_e": {"Te1": -0.37, "Te2": -0.46, "Te3": -0.25}, "mean_basin_volumes_Å3": {"Au": 22.0, "Sn": 25.6, "Sb": 24.7, "Te": 35.6}}, "structure": {"cell": {"a": 8.457, "b": 4.308, "c": 10.024, "beta": 101.34}, "sites": [["Au", "2e", 0.0767, 0.25, 0.082], ["Sn", "2e", 0.1768, 0.25, 0.804], ["Sb", "2e", 0.6659, 0.25, 0.638], ["Te", "2e", 0.0777, 0.25, 0.3579], ["Te", "2e", 0.5869, 0.25, 0.3426], ["Te", "2e", 0.7152, 0.25, 0.9688]], "relaxed_in": "r²SCAN+rVV10", "starting_structure": "a calculated one from the Alexandria database"}, "ground_state": {"method": "r²SCAN+rVV10", "program": "our DFT code", "energy_above_hull_meV_per_atom": 84, "magnetic_order": "none"}, "run_times": {"this_property": ["Our DFT code, r²SCAN+rVV10 single point with Bader charges (12 atoms, 120 k-points): 17 s on 16 vCPUs (AMD EPYC)."]}}